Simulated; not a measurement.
{"formula": "LiH", "space_group": "Fm-3m", "property": "the cohesive energy", "method": {"name": "diffusion Monte Carlo on cohesion, starting from the crystal as relaxed in r²SCAN", "program": "QMCPACK 4.4.0; Quantum ESPRESSO 7.5", "as_run": ["QMCPACK calculated the energy by diffusion Monte Carlo, with the nodes of LDA's orbitals, for the structure that r²SCAN relaxed, and moved no atom."], "by_quantity": ["cohesive energy: diffusion Monte Carlo"], "in_general": "Fixed-node diffusion Monte Carlo on LDA's orbitals with ccECP pseudopotentials, extrapolated from two supercells and two time steps, without vibrations or spin–orbit coupling. In our tests this set-up missed twelve simple crystals' measurements without zero-point energy (Goldzak et al., 2022) by 0.05 eV per atom on average and 0.12 at most. r²SCAN's average was 0.06. This set-up missed some compounds of Ti or later groups' metals by up to 0.8. Quantum ESPRESSO gives the crystal's orbitals and size corrections, and QMCPACK its energy. The free atoms are QMCPACK's on PySCF's orbitals, or PySCF's alone for H, Li, Be, Na and Mg. Our own scripts extrapolate the energies.", "caveats": ["The error is that of the walks' statistics and of the extrapolation from two supercells to an endless crystal, with an allowance for the fixed nodes and the pseudopotentials. That allowance, 0.06 eV per atom, mostly cancels between two forms of one formula. But a run scatters by about 0.02, or about its statistical error where that is larger, and such scatter doesn't cancel."]}, "notes": ["QMCPACK calculated the energy by diffusion Monte Carlo, with the nodes of LDA's orbitals, for the structure that r²SCAN relaxed, and moved no atom.", "The error is that of the walks' statistics and of the extrapolation from two supercells to an endless crystal, with an allowance for the fixed nodes and the pseudopotentials. That allowance, 0.06 eV per atom, mostly cancels between two forms of one formula. But a run scatters by about 0.02, or about its statistical error where that is larger, and such scatter doesn't cancel. The statistical error is a chosen aim, which longer walks would lower."], "values": {"cohesive_energy_by_diffusion_Monte_Carlo_in_eV_per_atom": 2.46, "correction_by_diffusion_Monte_Carlo_to_the_cohesive_energy_in_eV_per_atom": 0.04}, "structure": {"cell": {"a": 4.006}, "sites": [["Li", "4a", 0, 0, 0], ["H", "4b", 0.5, 0.5, 0.5]], "relaxed_in": "r²SCAN", "starting_structure": "a measured one, of the deuterated compound, from the Crystallography Open Database"}, "notes_on_the_results": {"notes": ["Cohesive energy by diffusion Monte Carlo: 2.46 ± 0.07 eV per atom, from free atoms with the same pseudopotentials, without zero-point motion.", "r²SCAN itself gives 2.42 eV per atom, so the correction by diffusion Monte Carlo is 0.04 ± 0.07.", "The walks were in supercells of 32 and 128 atoms at a time step of 0.025 Ha⁻¹, and in the smaller at 0.05 too. Their cohesive energies were first corrected in LDA, by −0.016 and −0.003 eV per atom for their k-points, and by −0.141 and −0.035 for their size, after Kwee, Zhang and Krakauer (2008). The extrapolation to an endless crystal then changes the larger's by +0.010, and that to no time step by −0.004. The walks' statistics alone give an error of 0.004."], "on_the_method": {"uncertainty_of_the_calculation": {"cohesive energy": "0.07 eV per atom"}}}, "run_times": {"this_calculation": ["Quantum ESPRESSO, LDA ground states without and with the KZK finite-size correction (2 atoms, 640 k-points, 180 Ry cutoff): 6 s on 16 vCPUs (Intel Xeon)."]}}